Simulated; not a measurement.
{"fragment": "Ru(tmm)(CO)2", "formula": "RuC6H6O2", "abbreviations": {"tmm": "trimethylenemethane, C4H6"}, "face": "Ru(10-15)", "about": "Part of a network of reactions for the thermal atomic layer deposition of Ru on itself. The slab was cut from the crystal at rev-vdW-DF2's lattice (a = 2.711, c = 4.276 Å), and is 7.2 Å thick, with its lowest 50% of atoms held. It has narrow (0001) terraces, between steps of both close-packed sorts. In rev-vdW-DF2's tests of this slab with Cl, CO and an adatom, a finer k-mesh than the energies' moved an energy of adsorption by up to 0.01 eV (0.6%), a wider cell (where the site was the same) by 0.01 eV (0.6%), and more held layers by 0.13 eV (7.0%), where the percentages are of those energies' mean size.", "method": "Plane-wave PAW DFT. rev-vdW-DF2 made the structures and vibrations, from starts that learned potentials proposed, and r²SCAN+rVV10, optB88-vdW and RPBE are single points on those structures. optB88-vdW is close kin to rev-vdW-DF2, so their agreement shows little, and RPBE has no dispersion, so it binds large fragments too weakly. A star marks what is adsorbed. Each fragment is alone in its cell on a clean face, where a film that grows is crowded and rough. Energies are electronic, with no zero-point energy unless they say so. The slab is Ru80, with its lowest 40 atoms held, in a cell of 1.35 nm² by 25 Å, with a dipole correction. Its k-mesh is 2×2 shifted for structures and 3×3 for energies, which are extrapolated from a Gaussian smearing of 0.2 eV. Each energy had a search for lower electronic states. rev-vdW-DF2's also tested for a magnet, and the other methods have spin only where it found one. Free molecules and solids were relaxed in rev-vdW-DF2 too, in cells and meshes of their own, and each method has one cutoff for them and the slab. Atoms count as bonded within 1.22 times the sum of their covalent radii plus 0.1 Å, and hollows of different stacking aren't told apart. Wavenumbers are with the slab held still, so by the reduced mass the stretch of a bond to one of its atoms is too low, by up to about half where that atom is much the lighter.", "search": "The learned potential PET-MAD relaxed 64 starts, which were made by docking it at random sites. It then tried 32 changes to the lowest. Another learned potential relaxed 96 more starts. DFT relaxed 6 of the proposed structures. Its state came from none of those searches' starts, but from a second search or a saddle's descent.", "known_errors": ["Against 9 binding energies of H, O and small molecules on Ru, Rh and Ir, derived from measurements, the mean absolute error was 0.33 eV (29% of the mean size) in rev-vdW-DF2, 0.49 (43%) in r²SCAN+rVV10, 0.33 (29%) in optB88-vdW and 0.29 (25%) in RPBE. In rev-vdW-DF2, all of them were too strong. RPBE's error is mostly that of NH₃ and two alkanes, which it binds too weakly or not at all. In rev-vdW-DF2, 7 differences between them of over 0.2 eV (0.61 on average) were 25% off, and 100% had the right sign. So rev-vdW-DF2 missed our pass mark (0.2 eV and 25%, with differences under 50% off and 85% right in sign). Trends between faces are barely tested. No measured case had a halogen, a precursor or a large ligand, or was on Mo or a compound.", "In all 26 whole reactions that were checked against tabulated enthalpies (of metal halides, carbonyls and RuO₄), all four methods put the way from the gaseous precursor to the film too far uphill, by a mean 1.6 to 1.9 eV a molecule (47% to 57% of the mean size). Their spread doesn't show this error, and how it's shared among the steps is unknown.", "A random 75 early fragments were searched again, about three times as hard and from another seed. In rev-vdW-DF2 that found a state over 0.1 eV lower (3% of a mean formation energy) in 6 of them, by at most 0.8 eV. The larger ones among them had had about 50 to 65 starts on PET-MAD, where later ones have 112."], "first_starts_that_became_something_else_on_PET-MAD": {"Ru(tmm)(CO)* + CO*": 4, "Ru(CO)2* + tmm*": 1}, "formation_energy_eV": {"reaction": "Ru(solid) + 6 CH4(g) + 2 H2O(g) → Ru(tmm)(CO)2* + 11 H2(g)", "rev-vdW-DF2": 3.91, "r²SCAN+rVV10": 4.31, "optB88-vdW": 3.84, "RPBE": 6.54, "range": "2.70 eV, 58% of their mean size (0.47 eV without RPBE)", "signs": "agree"}, "in_rev-vdW-DF2": {"bonded": "Ru to 5 Ru; C to 1 Ru (×6); O to 1 Ru (×2)", "bonds_to_the_slab_Å": {"Ru1–Ru(s)": [2.57, 2.67, 2.73, 2.88, 2.92], "C2–Ru(s)": [2.12], "C5–Ru(s)": [2.24], "C6–Ru(s)": [2.34], "C9–Ru(s)": [2.21], "C12–Ru(s)": [2.1], "O13–Ru(s)": [2.34], "C14–Ru(s)": [2.08], "O15–Ru(s)": [2.34]}, "own_bonds_Å": {"C2–C5": 1.46, "Ru1–C6": 2.29, "C5–C6": 1.45, "C5–C9": 1.43, "Ru1–C12": 1.93, "C12–O13": 1.22, "Ru1–C14": 1.97, "C14–O15": 1.23}, "bader_charge_e": -1.07, "bader_charges_e": {"Ru1": 0.45, "C2": -0.18, "C5": -0.06, "C6": -0.24, "C9": -0.15, "C12": 0.57, "O13": -1.11, "C14": 0.54, "O15": -1.11}, "work_function_eV": {"clean": 4.87, "with_it": 4.78}, "d_band_centre_of_the_bonded_atoms_when_clean_eV": -1.4, "largest_move_of_a_slab_atom_Å": 0.14, "wavenumbers_cm-1": "79 91 97 107 127 142 165 169 202 215 281 320 334 335 388 400 417 426 439 453 479 582 605 703 720 840 879 901 961 986 1016 1048 1270 1319 1354 1396 1439 1506 1535 2561 2970 3020 3033 3041 3101", "poses_and_their_eV_above_it_on_the_structures_mesh": [["Ru to 5 Ru; C to 1 Ru (×6); O to 1 Ru (×2)", 0.0], ["Ru to 5 Ru; C to 1 Ru (×5); O to 1 Ru", 0.11], ["Ru to 5 Ru; C to 1 Ru (×5)", 0.18], ["Ru to 5 Ru; C to 1 Ru (×3)", 0.41]], "structure_Å": "Ru1 0.00 0.00 0.80; C2 1.53 4.32 1.97; H3 2.32 4.85 2.51; H4 0.53 4.71 2.21; C5 1.64 2.87 1.98; C6 0.48 2.04 1.71; H7 0.39 1.16 2.44; H8 -0.46 2.60 1.59; C9 2.89 2.16 2.01; H10 3.81 2.73 2.14; H11 2.91 1.16 2.44; C12 1.10 -1.51 1.31; O13 1.32 -2.65 1.68; C14 -1.83 -0.61 1.20; O15 -2.70 -1.17 1.86; Ru(s) -0.17 1.69 -1.52; Ru(s) 0.14 -1.04 -1.54; Ru(s) -2.20 0.13 -0.71; Ru(s) 2.05 1.92 -0.02; Ru(s) 2.45 -0.78 -0.13; Ru(s) 1.88 4.63 -0.09; Ru(s) 2.66 -3.43 -0.08; Ru(s) -4.16 -1.48 0.06"}, "run_times": ["a search for a fragment's poses with the learned potential PET-MAD (95 atoms): 347 s on 16 vCPUs (AMD EPYC).", "relaxations with a learned potential, and not DFT (95 atoms): 26 s on one shared H100.", "rev-vdW-DF2 relaxation of a slab, 7 runs (80 to 95 atoms): 45 to 1,514 s each on 16 vCPUs (AMD EPYC, Intel Xeon).", "rev-vdW-DF2 single point on a slab, with a search for lower electronic states, 3 runs (80 to 95 atoms): 31 to 504 s each on 16 vCPUs (AMD EPYC).", "r²SCAN+rVV10 single point on a slab, with a search for lower electronic states, 2 runs (80 to 95 atoms): 170 to 275 s each on 16 vCPUs (AMD EPYC).", "optB88-vdW single point on a slab, with a search for lower electronic states, 2 runs (80 to 95 atoms): 45 to 109 s each on 16 vCPUs (AMD EPYC).", "RPBE single point on a slab, with a search for lower electronic states, 2 runs (80 to 95 atoms): 39 to 63 s each on 16 vCPUs (AMD EPYC).", "rev-vdW-DF2 force constants of an adsorbate by finite differences in the DFT code, 3 runs (95 atoms): 633 to 2,490 s each on 16 vCPUs (AMD EPYC, Intel Xeon)."]}